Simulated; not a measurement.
{"formula": "NbAu", "space_group": "Cmme", "property": "orbital make-up of the electronic states", "method": {"name": "r²SCAN, with Löwdin's projections of the states", "program": "our DFT code", "known_error": "In our tests on 61 crystals, our DFT code and VASP agreed within 0.05 eV on a centre and 1 point on a share nine times in ten, but another choice of orbitals often changes a share by 10 to 60% of itself, and typically moves a centre by 0.1 eV, or by 0.3 for an early metal's d and 0.7 for a metal's p."}, "notes": ["Our DFT code projects the states on free atoms' orbitals, made orthogonal by Löwdin's method, and our own script averages over energy, so counts and shares are approximate.", "A shell's centre is the mean energy of the middle 80% of its filled states, over all its element's atoms, and its marks are the means around their 10% and 90% points. Its count includes its share of the bonds, so a formally empty shell has one too.", "Energies are from the Fermi level, and states are counted down to −12 eV, or −17 for Nb 4d. A shell may have gaps between its marks, so its centre is a mean and needn't be a level. Weight in a distant band can pull a mark far out, and the centre too.", "Densities of states are of both spins, and are converged to about 5%, except beside narrow peaks and in dips. Those at the Fermi level are averaged over about 0.1 eV, so beside a steep edge they take in its tail.", "The rest of the states lies in shells that aren't named, such as most elements' outer s, or in no orbital, as between the atoms. Most metals' empty p shells aren't projected on, so their neighbours' counts and shares take in part of that weight.", "These states are calculated without spin–orbit coupling, which would split Au 5d."], "structure": {"cell": {"a": 3.684, "b": 4.31, "c": 8.896}, "sites": [["Nb", "4g", 0, 0.25, 0.1273], ["Au", "4g", 0, 0.25, 0.6296]], "relaxed_in": "r²SCAN", "starting_structure": "a calculated one from the Alexandria database"}, "values": {"filled_shells": {"Nb 4d": {"electrons_per_atom": 4.2, "centre_eV": -2.08, "lower_mark_eV": -5.0, "upper_mark_eV": -0.5}, "Au 5d": {"electrons_per_atom": 9.6, "centre_eV": -4.96, "lower_mark_eV": -6.6, "upper_mark_eV": -2.9}}, "states_at_the_fermi_level_per_eV_per_atom": 0.63, "mean_states_per_eV_per_atom_in_ranges_from_the_fermi_level": {"−1.5 to 0 eV": 0.71, "−0.3 to 0 eV": 0.62, "0 to 0.3 eV": 0.62, "0 to 1.5 eV": 0.57}, "shares_at_the_fermi_level_percent": {"Nb 4d": 63, "Au 5d": 10, "the rest": 27}, "states_at_the_fermi_level_per_eV_per_atom_of_its_element": {"Nb 4d": 0.79, "Au 5d": 0.13}}, "ground_state": {"method": "r²SCAN", "program": "our DFT code", "energy_above_hull_meV_per_atom": 41, "magnetic_order": "none"}, "notes_on_the_results": {"notes": ["Within 1.5 eV of the Fermi level the density of states, per eV and atom and averaged over about 0.1 eV, is highest (1.01) at −1.35 eV. It stays above half of that from −2.98 to +0.33 eV, which reaches beyond those 1.5 eV. Within 1.5 eV of the Fermi level it is lowest (0.49) at +0.40 eV."]}, "run_times": {"this_property": ["Our DFT code, r²SCAN single point with density of states (4 atoms, 676 k-points, 4,232-point k-mesh for the density of states): 37 s on 4 vCPUs (AMD EPYC)."]}}